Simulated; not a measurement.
{"formula": "Ti2N", "space_group": "R-3m", "property": "orbital make-up of the electronic states", "method": {"name": "r²SCAN, with Löwdin's projections of the states", "program": "our DFT code", "known_error": "In our tests on 61 crystals, our DFT code and VASP agreed within 0.05 eV on a centre and 1 point on a share nine times in ten, but another choice of orbitals often changes a share by 10 to 60% of itself, and typically moves a centre by 0.1 eV, or by 0.3 for an early metal's d and 0.7 for a metal's p."}, "notes": ["Our DFT code projects the states on free atoms' orbitals, made orthogonal by Löwdin's method, and our own script averages over energy, so counts and shares are approximate.", "A shell's centre is the mean energy of the middle 80% of its filled states, over all its element's atoms, and its marks are the means around their 10% and 90% points. Its count includes its share of the bonds, so a formally empty shell has one too.", "What a shell has below the lowest energy that is counted, as in the 2s bands of N, O and F, is left out, so its count can be short.", "Energies are from the Fermi level, and states are counted down to −12 eV. A shell may have gaps between its marks, so its centre is a mean and needn't be a level. Weight in a distant band can pull a mark far out, and the centre too.", "Densities of states are of both spins, and are converged to about 5%, except beside narrow peaks and in dips. Those at the Fermi level are averaged over about 0.1 eV, so beside a steep edge they take in its tail.", "The rest of the states lies in shells that aren't named, such as most elements' outer s, or in no orbital, as between the atoms. Most metals' empty p shells aren't projected on, so their neighbours' counts and shares take in part of that weight."], "caution": "The crystal's structure or ground state is in some doubt; see the notes after the results.", "values": {"filled_shells": {"Ti 3d": {"electrons_per_atom": 2.7, "centre_eV": -2.19, "lower_mark_eV": -5.9, "upper_mark_eV": -0.3}, "N 2p": {"electrons_per_atom": 4.1, "centre_eV": -5.58, "lower_mark_eV": -6.6, "upper_mark_eV": -4.5}}, "states_at_the_fermi_level_per_eV_per_atom": 0.41, "mean_states_per_eV_per_atom_in_ranges_from_the_fermi_level": {"−1.5 to 0 eV": 0.65, "−0.3 to 0 eV": 0.46, "0 to 0.3 eV": 0.5, "0 to 1.5 eV": 0.72}, "shares_at_the_fermi_level_percent": {"Ti 3d": 92, "N 2p": 4, "the rest": 4}, "states_at_the_fermi_level_per_eV_per_atom_of_its_element": {"Ti 3d": 0.56, "N 2p": 0.047}}, "structure": {"cell": {"a": 3.004, "c": 14.359}, "sites": [["Ti", "6c", 0, 0, 0.2543], ["N", "3a", 0, 0, 0]], "relaxed_in": "r²SCAN", "starting_structure": "a calculated one from the Alexandria database"}, "ground_state": {"method": "r²SCAN", "program": "our DFT code", "energy_above_hull_meV_per_atom": 77, "magnetic_order": "antiferromagnetic"}, "notes_on_the_results": {"notes": ["Within 1.5 eV of the Fermi level the density of states, per eV and atom and averaged over about 0.1 eV, is highest (0.99) at −0.35 eV. It stays above half of that from −0.58 to −0.18 eV. Within 1.5 eV of the Fermi level it is lowest (0.34) at −0.75 eV.", "The remaining notes are on the crystal's structure and ground state.", "The crystal lies 77 meV per atom above another structure of this formula, a measured one (COD 1100031) in space group P4_2/mnm.", "DFT often gives a metal weak moments that the real one lacks, so this one's may not be real."]}, "run_times": {"this_property": ["Our DFT code, r²SCAN single point with density of states (6 atoms, 14×14×14 k-mesh, 25×25×25 k-mesh for the density of states, spin-polarised): 52 s on 16 vCPUs (Intel Xeon)."]}}